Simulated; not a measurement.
{"formula": "NiP2", "space_group": "C2/c", "property": "formation and cohesive energy", "units": {"formation energy": "eV per atom", "cohesive energy": "eV per atom"}, "notes": ["The measured volume is a single paper's, mostly at room temperature, and other papers' can differ from it by 1 or 2%.", "These energies are for 0 K, without zero-point motion, and without spin–orbit coupling unless their method names it.", "The starting structure is a measured one from the Crystallography Open Database, with 6 atoms in the primitive cell.", "A method without structure_from relaxed the crystal itself. Its time sums all of its runs on this crystal, with any search of magnetic orders. A method with structure_from starts from that ground state, whose runs its time leaves out, and so does one with relaxed_again_from, which then relaxes the crystal by its own method. Runs on elements and free atoms, which many crystals share, are mostly left out too. Machines differ, so like runs' times can differ severalfold. K-points are counted before symmetry."], "notes_on_several_methods": [{"methods": ["B3LYP", "HSE06", "HSE06+D3", "HSEsol", "PBE0", "r²SCAN0", "r²SCANh"], "note": "Elemental Ni's magnetic order and energy are in doubt, since its d orbitals have several states. In our tests in HSE06, a ferromagnet of lower symmetry lay 0.05 eV per atom below the cubic one that was compared."}], "caution": "Some of these results are doubtful; see the notes after them.", "calculated": {"the local density approximation": [{"method": "LDA", "program": "our DFT code", "notes": ["Its PAW files were made for PBE, and in tests two programs' LDA formation energies typically differed by 0.01 eV per atom, and by 0.02 in oxides."], "values": {"formation energy": -0.456}, "volume_above_measured_percent": -4.1, "vCPU_hours": 0.07, "longest_run": "Our DFT code, LDA single point with band energies (6 atoms, 300 k-points, bands at 393 k-points): 11 s on 4 vCPUs (Intel Xeon)"}], "GGAs": [{"method": "AM05", "program": "VASP 6.6.1", "values": {"formation energy": -0.429}, "volume_above_measured_percent": -2.4}, {"method": "BLYP", "program": "our DFT code", "values": {"formation energy": -0.323}, "volume_above_measured_percent": 11.2, "vCPU_hours": 0.056, "longest_run": "Our DFT code, BLYP relaxation (6 atoms, 216 k-points, 8 steps): 11 s on 4 vCPUs (Intel Xeon)"}, {"method": "PBE", "program": "VASP 6.6.1", "values": {"formation energy": -0.39}, "volume_above_measured_percent": 3.0}, {"method": "PBE", "program": "our DFT code", "values": {"formation energy": -0.391}, "volume_above_measured_percent": 2.8, "vCPU_hours": 0.06, "longest_run": "Our DFT code, PBE relaxation (6 atoms, 216 k-points, 6 steps): 9 s on 4 vCPUs (Intel Xeon)"}, {"method": "PBEsol", "program": "our DFT code", "values": {"formation energy": -0.435}, "volume_above_measured_percent": -2.0, "vCPU_hours": 0.077, "longest_run": "Our DFT code, PBEsol single point with band energies (6 atoms, 240 k-points, bands at 398 k-points): 13 s on 4 vCPUs (Intel Xeon)"}, {"method": "PBEsol", "program": "VASP 6.6.1", "values": {"formation energy": -0.434}, "volume_above_measured_percent": -1.8}, {"method": "revPBE", "program": "our DFT code", "values": {"formation energy": -0.352}, "volume_above_measured_percent": 4.8, "vCPU_hours": 0.066, "longest_run": "Our DFT code, revPBE relaxation (6 atoms, 216 k-points, 7 steps): 11 s on 4 vCPUs (Intel Xeon)"}, {"method": "RPBE", "program": "our DFT code", "values": {"formation energy": -0.339}, "volume_above_measured_percent": 5.6, "vCPU_hours": 0.058, "longest_run": "Our DFT code, RPBE relaxation (6 atoms, 216 k-points, 7 steps): 10 s on 4 vCPUs (Intel Xeon)"}], "GGAs with dispersion forces": [{"method": "BEEF-vdW", "program": "VASP 6.6.1", "values": {"formation energy": -0.345}, "volume_above_measured_percent": 4.3}, {"method": "optB86b-vdW", "program": "VASP 6.6.1", "values": {"formation energy": -0.392}, "volume_above_measured_percent": 0.9}, {"method": "optB88-vdW", "program": "VASP 6.6.1", "values": {"formation energy": -0.379}, "volume_above_measured_percent": 3.8}, {"method": "PBE+D3", "program": "our DFT code", "caution": "Some of these results are doubtful; see the notes after them.", "values": {"formation energy": -0.439}, "volume_above_measured_percent": -2.5, "vCPU_hours": 0.07, "longest_run": "Our DFT code, PBE+D3 relaxation (6 atoms, 216 k-points, 7 steps): 9 s on 4 vCPUs (Intel Xeon)"}, {"method": "rev-vdW-DF2", "program": "VASP 6.6.1", "values": {"formation energy": -0.397}, "volume_above_measured_percent": 1.3}, {"method": "revPBE+D3", "program": "our DFT code", "caution": "Some of these results are doubtful; see the notes after them.", "values": {"formation energy": -0.458}, "volume_above_measured_percent": -5.6, "vCPU_hours": 0.099, "longest_run": "Our DFT code, revPBE+D3 relaxation (6 atoms, 216 k-points, 7 steps): 10 s on 4 vCPUs (Intel Xeon)"}, {"method": "rVV10", "program": "VASP 6.6.1", "values": {"formation energy": -0.343}, "volume_above_measured_percent": 6.1}, {"method": "vdW-DF-cx", "program": "VASP 6.6.1", "values": {"formation energy": -0.404}, "volume_above_measured_percent": -0.9}, {"method": "vdW-DF2", "program": "VASP 6.6.1", "values": {"formation energy": -0.302}, "volume_above_measured_percent": 14.3}, {"method": "vdW-DF3-opt2", "program": "VASP 6.6.1", "values": {"formation energy": -0.402}, "volume_above_measured_percent": 0.8}], "meta-GGAs": [{"method": "LAK", "program": "VASP 6.6.1", "values": {"formation energy": -0.343}, "volume_above_measured_percent": 6.7}, {"method": "MS2", "program": "VASP 6.6.1", "values": {"formation energy": -0.341}, "volume_above_measured_percent": -0.2}, {"method": "OFR2", "program": "VASP 6.6.1", "notes": ["In our tests this functional took one or more elements, which it isn't run on, to energies that seem too low by over 0.1 eV per atom. A compound could do the same."], "values": {"formation energy": -0.401}, "volume_above_measured_percent": 0.1}, {"method": "revTPSS", "program": "VASP 6.6.1", "notes": ["In our tests this functional took one or more elements, which it isn't run on, to energies that seem too low by over 0.1 eV per atom. A compound could do the same."], "values": {"formation energy": -0.324}, "volume_above_measured_percent": -2.6}, {"method": "r²SCAN", "program": "our DFT code", "values": {"formation energy": -0.416, "cohesive energy": 4.22}, "volume_above_measured_percent": 1.3, "vCPU_hours": 0.15, "longest_run": "Our DFT code, r²SCAN single point with band energies (6 atoms, 240 k-points, bands at 398 k-points): 21 s on 16 vCPUs (Intel Xeon)"}, {"method": "r²SCAN", "program": "VASP 6.6.1", "values": {"formation energy": -0.413, "cohesive energy": 4.22}, "volume_above_measured_percent": 1.4}, {"method": "r²SCAN", "program": "ABINIT 10.8.3", "values": {"formation energy": -0.415}, "volume_above_measured_percent": 1.7}, {"method": "r²SCAN+D3", "program": "our DFT code", "caution": "Some of these results are doubtful; see the notes after them.", "values": {"formation energy": -0.441}, "volume_above_measured_percent": -0.9, "vCPU_hours": 0.091, "longest_run": "Our DFT code, r²SCAN+D3 relaxation (6 atoms, 216 k-points, 6 steps): 11 s on 4 vCPUs (Intel Xeon)"}, {"method": "r²SCAN+D4", "program": "our DFT code", "values": {"formation energy": -0.438}, "volume_above_measured_percent": -0.2, "vCPU_hours": 0.082, "longest_run": "Our DFT code, r²SCAN+D4 relaxation (6 atoms, 216 k-points, 6 steps): 12 s on 4 vCPUs (Intel Xeon)"}, {"method": "r²SCAN+rVV10", "program": "our DFT code", "values": {"formation energy": -0.421, "cohesive energy": 4.42}, "volume_above_measured_percent": 0.1, "vCPU_hours": 0.11, "longest_run": "Our DFT code, r²SCAN+rVV10 single point (6 atoms, 480 k-points): 11 s on 4 vCPUs (Intel Xeon)"}, {"method": "r²SCAN-L", "program": "VASP 6.6.1", "notes": ["In our tests this functional took one or more elements, which it isn't run on, to energies that seem too low by over 0.1 eV per atom. A compound could do the same."], "values": {"formation energy": -0.375}, "volume_above_measured_percent": 2.8}], "hybrid functionals": [{"method": "B3LYP", "program": "our DFT code", "values": {"formation energy": -0.448}, "volume_above_measured_percent": 7.9, "vCPU_hours": 0.61, "longest_run": "Our DFT code, B3LYP single point (6 atoms, 100 k-points, spin-polarised): 36 s on 16 vCPUs (Intel Xeon)"}, {"method": "HSE06", "program": "our DFT code", "values": {"formation energy": -0.501}, "volume_above_measured_percent": 1.2, "vCPU_hours": 0.61, "longest_run": "Our DFT code, HSE06 single point (6 atoms, 100 k-points, spin-polarised): 32 s on 16 vCPUs (Intel Xeon)", "notes_on_the_results": {"notes": ["Its formation energy is from fcc Ni (space group Fm-3m, antiferromagnetic in the lowest state that our search found in HSE06, unlike the real metal) and black P (space group Cmce; measured enthalpies usually start from red P or else from white P, which lies higher)."]}}, {"method": "HSE06+D3", "program": "our DFT code", "caution": "Some of these results are doubtful; see the notes after them.", "values": {"formation energy": -0.556}, "volume_above_measured_percent": -4.3, "vCPU_hours": 0.51, "longest_run": "Our DFT code, HSE06+D3 single point (6 atoms, 100 k-points, spin-polarised): 44 s on 16 vCPUs (Intel Xeon)"}, {"method": "HSEsol", "program": "our DFT code", "values": {"formation energy": -0.54}, "volume_above_measured_percent": -1.8, "vCPU_hours": 1.5, "longest_run": "Our DFT code, HSEsol single point with band energies (6 atoms, 175 k-points, bands at 9 k-points): 2.6 min on 16 vCPUs (AMD EPYC)"}, {"method": "PBE0", "program": "our DFT code", "values": {"formation energy": -0.507}, "volume_above_measured_percent": 1.2, "vCPU_hours": 0.77, "longest_run": "Our DFT code, PBE0 relaxation (6 atoms, 100 k-points, 5 steps): 41 s on 16 vCPUs (Intel Xeon)", "notes_on_the_results": {"notes": ["Its formation energy is from fcc Ni (space group Fm-3m, antiferromagnetic in the lowest state that our search found in PBE0, unlike the real metal) and black P (space group Cmce; measured enthalpies start from red P or else from white P, which lies higher)."]}}, {"method": "r²SCAN0", "program": "our DFT code", "values": {"formation energy": -0.476}, "volume_above_measured_percent": 0.7, "vCPU_hours": 0.58, "longest_run": "Our DFT code, r²SCAN0 single point (6 atoms, 100 k-points, spin-polarised): 28 s on 16 vCPUs (AMD EPYC)", "notes_on_the_results": {"notes": ["Its formation energy is from fcc Ni (space group Fm-3m, antiferromagnetic in the lowest state that our search found in r²SCAN0, unlike the real metal) and black P (space group Cmce; measured enthalpies start from red P or else from white P, which lies higher)."]}}, {"method": "r²SCANh", "program": "our DFT code", "values": {"formation energy": -0.46}, "volume_above_measured_percent": 1.0, "vCPU_hours": 0.55, "longest_run": "Our DFT code, r²SCANh single point (6 atoms, 100 k-points, spin-polarised): 24 s on 16 vCPUs (AMD EPYC)"}]}, "without_a_value": [{"methods": ["SCAN in VASP"], "why": "Our set-up doesn't run it."}, {"methods": ["PBE+U in our DFT code"], "why": "It ran, and gave no value of this that we count."}], "notes_on_the_results": {"notes_on_several_methods": [{"methods": ["PBE+D3", "revPBE+D3", "r²SCAN+D3", "HSE06+D3"], "note": "D3's coefficients change steeply with this crystal's size, which may have given it a false cell, energy, modulus or magnetic order."}, {"methods": ["MS2", "OFR2", "revTPSS", "r²SCAN in our DFT code", "r²SCAN-L"], "note": "Its formation energy is from ferromagnetic fcc Ni (space group Fm-3m) and black P (space group Cmce; measured enthalpies usually start from red P or else from white P, which lies higher)."}]}}